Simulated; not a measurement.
{"formula": "NH6AsO4", "space_group": "I-42d", "property": "the elastic constants, and the bulk, shear and Young's moduli, in a hybrid", "method": {"name": "small strains in a hybrid, starting from the crystal as relaxed in r²SCANh", "program": "dft", "run_in": "r²SCANh", "in_general": "The crystal is strained slightly along each independent direction, in the hybrid that relaxed it and its own magnetic order. Each cell's atoms are relaxed on a coarse k-mesh, and r²SCAN's change of stress on a fine one corrects for that, except in a magnetic or correlated insulator, or where a strain nearly closes r²SCAN's gap. The moduli are Hill's means at 0 K. The DFT code relaxes the crystal and each strained cell's atoms, and gives the stresses. Our own scripts combine them and fit the constants.", "caveats": ["In the real crystal, the H of each of the shortest hydrogen bonds lies in one of two places at random. Here it lies midway between them."]}, "values": {"bulk_modulus_in_GPa": null, "shear_modulus_in_GPa": null, "Young's_modulus_in_GPa": null}, "structure": {"cell": {"a": 7.564, "c": 7.804}, "sites": [["N", "4a", 0, 0, 0], ["H", "8d", 0.3455, 0.25, 0.125], ["H", "16e", 0.0196, 0.6104, 0.3242], ["As", "4b", 0, 0, 0.5], ["O", "16e", 0.0917, 0.6598, 0.8712]], "relaxed_in": "r²SCANh", "starting_structure": "a calculated one from the Materials Project"}, "notes_on_the_results": {"notes": ["There are no elastic constants in r²SCANh. The strained cells are first relaxed in r²SCAN, from the hybrid's structure. There a strain of about 1% moves atoms by up to 0.20 Å, too far for the stresses to be taken as linear in it, and one cell gains 3 meV per atom by that. So in that functional, and at that lattice, the crystal is very soft along that motion, or unstable."]}, "run_times": {"this_calculation": ["r²SCAN relaxation in a fixed cell for the elastic constants, 5 runs (24 atoms, 5×5×5 k-mesh): from 18 s (6 steps) to 1.8 min (22 steps) on 16 vCPUs (AMD EPYC), summing to 4.7 min."]}}